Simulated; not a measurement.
{"formula": "Ca2PdF6", "space_group": "P4_2/mnm", "property": "band gap", "method": {"name": "HSE06, without phonons or spin–orbit coupling", "program": "dft", "known_error": "In our one test on a magnet of a 4d or 5d metal HSE06's gap was about 2 eV wider than the measured one, and in 44 magnetic insulators of 3d metals it missed by 0.7 eV on average."}, "notes": ["Whether the gap is direct is judged in the zone of the magnetic cell, which is twice as large as the crystal's primitive cell and folds its bands.", "Excitations within a partly filled d shell can absorb light far below this gap.", "The remaining notes are on the crystal's structure and ground state.", "r²SCAN can choose the wrong magnetic order, or give one to a crystal that really has none."], "structure": {"cell": {"a": 5.111, "c": 10.52}, "sites": [["Ca", "4e", 0, 0, 0.334], ["Pd", "2a", 0, 0, 0], ["F", "4f", 0.3013, 0.3013, 0], ["F", "8j", 0.3096, 0.3096, 0.337]], "relaxed_in": "r²SCAN", "starting_structure": "a calculated one from the Alexandria database"}, "values": {"band_gap_eV": 4.28, "gap_type": "direct", "least_direct_gap_eV": 4.28}, "ground_state": {"method": "r²SCAN", "program": "dft", "energy_above_hull_meV_per_atom": 69, "band_gap_eV": 2.47, "magnetic_order": "antiferromagnetic"}, "notes_on_the_results": {"notes": ["The remaining notes are on the crystal's structure and ground state.", "Another structure of this formula, one built by analogy with a form of Ba₂PdF₆, in space group Cmce, lies 59 meV per atom below the crystal."]}, "run_times": {"this_property": ["HSE06 single point with band energies (36 atoms, 12 k-points, bands at 6 k-points, spin-polarised): 2.5 min on 16 vCPUs (AMD EPYC)."]}}